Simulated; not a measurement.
{"formula": "Ba3Sc2O6", "space_group": "I4/mmm", "property": "surface energy and band edges", "of": {"face": "(1 0 1)", "termination": "ScO, with O at 0.41 Å beneath it as cut"}, "method": {"name": "r²SCAN on a slab, with HSE06 for the band edges that are marked so", "program": "dft", "known_error": "In our tests on ten faces, ionisation energies were on average 0.4 eV off in HSE06 and 0.8 in r²SCAN, and up to 1.1 and 1.7 too low (MgO), and seven faces' affinities 0.3 and 0.4 eV off on average, and up to 0.9 and 1.2; the surface energy is untested."}, "notes": ["Those differ slightly, which adds to the error of any difference between the runs, and can by itself fail a check.", "The cut breaks 17.7 Ba–O (2.77 to 2.95 Å) and 4.4 Sc–O (2.11 Å) bonds per nm², for the two new faces together.", "The slab is bare and stoichiometric. A learned potential (PET-OMat) chose its cut and starting positions, from which r²SCAN relaxed it, with its middle held. A reconstruction may have been missed.", "The remaining notes are on the crystal's structure and ground state.", "The gap in r²SCAN is typically 20 to 30% too narrow, by our tests."], "structure": {"cell": {"a": 4.149, "c": 21.417}, "sites": [["Ba", "2a", 0, 0, 0], ["Ba", "4e", 0, 0, 0.1817], ["Sc", "4e", 0, 0, 0.3971], ["O", "4e", 0, 0, 0.3058], ["O", "8g", 0, 0.5, 0.0856]], "relaxed_in": "r²SCAN", "starting_structure": "a calculated one, made by putting other elements into a structure from the Materials Project or the Crystallography Open Database and relaxing it with the learned potential PET-OMat", "slab": {"atoms": 55, "thickness_A": 20.4, "surface_cell": {"a": 4.15, "b": 11.1, "gamma": 100.8}}}, "values": {"surface_energy_J_per_m2": 0.8, "ionisation_energy_eV": 4.21, "electron_affinity_eV": 1.8, "ionisation_energy_hse06_eV": 4.86, "electron_affinity_hse06_eV": 1.45, "gap_at_face_eV": 2.41, "tensile_surface_stress_averaged_over_directions_N_per_m": 1.7, "outer_atoms_move_out_from_slab_middle_A": {"Sc": -0.16, "O": 0.05}}, "ground_state": {"method": "r²SCAN", "program": "dft", "energy_above_hull_meV_per_atom": 0, "magnetic_order": "none"}, "run_times": {"this_property": ["The learned potential PET-OMat, first guess at the structure, which DFT may not use (11 atoms): 7 s on 4 vCPUs (Intel Xeon).", "The learned potential PET-OMat, screening and relaxations of candidate slabs, 3 runs (at most 128 atoms): from 53 s (1 face) to 3.0 min (13 faces) on 16 vCPUs, summing to 4.8 min.", "r²SCAN relaxation in a fixed cell, 2 runs (16 k-points, cell with vacuum): 9 s (11 atoms, 3 steps) and 12 s (22 atoms, 2 steps) on 4 vCPUs.", "r²SCAN relaxation in a fixed cell, 6 runs (8 k-points, cell with vacuum): from 20 s (33 atoms, 6 steps) to 34 s (55 atoms, 6 steps) on 16 vCPUs (AMD EPYC), summing to 2.8 min.", "r²SCAN single point, 11 runs: from 5 s (11 atoms, 9 k-points, cell with vacuum) to 30 s (33 atoms, 10 k-points, cell with vacuum) on 4 vCPUs, summing to 2.6 min.", "r²SCAN single point, 4 runs (10 k-points, cell with vacuum): from 11 s (33 atoms) to 22 s (55 atoms) on 16 vCPUs (AMD EPYC), summing to 73 s.", "r²SCAN single point with band energies, 4 runs (cell with vacuum): from 10 s (22 atoms, 25 k-points, bands at 23 k-points) to 47 s (55 atoms, 10 k-points, bands at 24 k-points) on 16 vCPUs (AMD EPYC), summing to 2.4 min.", "r²SCAN single point with band energies, 2 runs (11 atoms, bands at 1 k-point): 4 s (49 k-points) and 5 s (64 k-points) on 4 vCPUs (AMD EPYC).", "HSE06 single point (11 atoms, 64 k-points): 12 s on 16 vCPUs (AMD EPYC).", "HSE06 single point, 4 runs (cell with vacuum): from 19 s (11 atoms, 9 k-points) to 7.9 min (33 atoms, 9 k-points) on 16 vCPUs (AMD EPYC), summing to 16 min.", "Together these used 7.6 vCPU-hours.", "These runs were for 4 cuts of its faces together."]}}